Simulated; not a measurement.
{"formula": "NiZn2", "space_group": "P4/mmm", "property": "orbital make-up of the electronic states", "method": {"name": "r²SCAN, with Löwdin's projections of the states", "program": "our DFT code", "known_error": "In our tests on 61 crystals, our DFT code and VASP agreed within 0.05 eV on a centre and 1 point on a share nine times in ten, but another choice of orbitals often changes a share by 10 to 60% of itself, and typically moves a centre by 0.1 eV, or by 0.3 for an early metal's d and 0.7 for a metal's p."}, "notes": ["Our DFT code projects the states on free atoms' orbitals, made orthogonal by Löwdin's method, and our own script averages over energy, so counts and shares are approximate.", "A shell's centre is the mean energy of the middle 80% of its filled states, over all its element's atoms, and its marks are the means around their 10% and 90% points. Its count includes its share of the bonds, so a formally empty shell has one too.", "In our tests against measurement (in arXiv:1505.05245 and arXiv:2007.11150), r²SCAN put the d states of Zn and Cd 1.6 to 3.2 eV too high.", "Energies are from the Fermi level, and states are counted down to −12 eV, or −17 for Zn 3d. A shell may have gaps between its marks, so its centre is a mean and needn't be a level. Weight in a distant band can pull a mark far out, and the centre too.", "Densities of states are of both spins, and are converged to about 5%, except beside narrow peaks and in dips. Those at the Fermi level are averaged over about 0.1 eV, so beside a steep edge they take in its tail."], "caution": "Some of these results are doubtful; see the notes after them.", "structure": {"cell": {"a": 4.11, "c": 2.587}, "sites": [["Ni", "1a", 0, 0, 0], ["Zn", "2e", 0, 0.5, 0.5]], "relaxed_in": "r²SCAN", "starting_structure": "a calculated one, made by putting other elements into a structure from the Materials Project or the Crystallography Open Database and relaxing it with the learned potential PET-OMat"}, "values": {"filled_shells": {"Ni 3d": {"electrons_per_atom": 9.1, "centre_eV": -2.03, "lower_mark_eV": -3.4, "upper_mark_eV": -1.1}, "Zn 3d": {"electrons_per_atom": 10.0, "centre_eV": -7.28, "lower_mark_eV": -7.8, "upper_mark_eV": -6.8}}, "states_at_the_fermi_level_per_eV_per_atom": 0.33, "mean_states_per_eV_per_atom_in_ranges_from_the_fermi_level": {"−1.5 to 0 eV": 0.59, "−0.3 to 0 eV": 0.33, "0 to 0.3 eV": 0.34, "0 to 1.5 eV": 0.31}, "shares_at_the_fermi_level_percent": {"Ni 3d": 37, "Zn 3d": 2, "the rest": 61}, "states_at_the_fermi_level_per_eV_per_atom_of_its_element": {"Ni 3d": 0.36, "Zn 3d": 0.008}}, "ground_state": {"method": "r²SCAN", "program": "our DFT code", "energy_above_hull_meV_per_atom": 37, "magnetic_order": "none"}, "notes_on_the_results": {"notes": ["Within 1.5 eV of the Fermi level the density of states, per eV and atom and averaged over about 0.1 eV, is highest (1.43) at −1.25 eV. Within 1.5 eV of the Fermi level it is lowest (0.26) at +1.25 eV.", "The rest of the states lies in shells that aren't named, such as most elements' outer s, or in no orbital, as between the atoms. At the Fermi level it is so large that the named shells are a poor description. Most metals' empty p shells aren't projected on, so their neighbours' counts and shares take in part of that weight."]}, "run_times": {"this_property": ["Our DFT code, r²SCAN single point with density of states (3 atoms, 1,134 k-points, 6,400-point k-mesh for the density of states): 14 s on 4 vCPUs (Intel Xeon)."]}}